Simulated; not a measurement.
{"formula": "Cu2ZnSnSe2S2", "space_group": "Fmm2", "property": "surface energy and band edges", "of": {"face": "(0 0 1)", "terminations": ["half a plane of Cu, with 2 S at 1.16 Å beneath it as cut", "half a plane of Cu, with 2 Se at 1.44 Å beneath it as cut"]}, "method": {"name": "r²SCAN on a slab", "program": "dft"}, "notes": ["The cut leaves half of one plane on each side, and a face that ends in a whole plane can have very different values.", "The cut breaks 6.5 Cu–S (2.28 Å) and 6.5 Cu–Se (2.43 Å) bonds per nm², for the two new faces together.", "The slab's two sides differ, so its energy and stress are their means, and any pair of numbers is in the order of the terminations.", "The slab is bare and stoichiometric. A learned potential (PET-OMat) chose its cut.", "The values leave out spin–orbit coupling.", "The remaining notes are on the crystal's structure and ground state.", "r²SCAN puts Cu's and Ag's filled d levels too high, so such a compound's gap is typically 0.6 to 1.1 eV too narrow, and can close."], "caution": "Some of these results are doubtful; see the notes after them.", "values": {"mean_surface_energy_J_per_m2": null, "ionisation_energy_eV": null, "electron_affinity_eV": null}, "structure": {"cell": {"a": 7.794, "b": 7.877, "c": 11.151}, "sites": [["Cu", "8b", 0.25, 0.25, 0], ["Zn", "4a", 0, 0, 0.2283], ["Sn", "4a", 0, 0, 0.7349], ["Se", "8c", 0, 0.2388, 0.3705], ["S", "8d", 0.2447, 0, 0.1036]], "relaxed_in": "r²SCAN", "starting_structure": "a calculated one from the Materials Project", "slab": {"atoms": 32, "thickness_A": 22.3, "surface_cell": {"a": 5.54, "b": 5.54, "gamma": 90.6}}}, "ground_state": {"method": "r²SCAN", "program": "dft", "energy_above_hull_meV_per_atom": 21, "magnetic_order": "none"}, "notes_on_the_results": {"notes": ["As cut, the slab seems to have an electric field inside, from a polar cut or from charge that passes between its sides, and it wasn't relaxed. Another termination of this face needn't have one. Such a field tilts a slab's levels, and makes its energy depend on its thickness. So its figures are unreliable, and none is given as a value."], "on_the_method": {"known_error": "None applies, since it gives no value."}}, "run_times": {"this_property": ["The learned potential PET-OMat, first guess at the structure, which DFT may not use (8 atoms): 12 s on 4 vCPUs (AMD EPYC).", "The learned potential PET-OMat, screening and relaxations of candidate slabs, 4 runs (at most 128 atoms): from 25 s (1 face) to 2.1 min (13 faces) on 16 vCPUs (Intel Xeon), summing to 4.2 min.", "r²SCAN single point, 20 runs: from 18 s (16 atoms, 110 k-points) to 14 min (96 atoms, 32 k-points, cell with vacuum) on 16 vCPUs, summing to 36 min.", "r²SCAN single point, 6 runs: from 21 s (8 atoms, 252 k-points) to 51 s (24 atoms, 9 k-points, cell with vacuum) on 4 vCPUs (AMD EPYC), summing to 3.9 min.", "r²SCAN relaxation in a fixed cell, 6 runs (cell with vacuum): from 31 s (24 atoms, 16 k-points, 5 steps) to 97 s (40 atoms, 36 k-points, 5 steps) on 16 vCPUs (AMD EPYC), summing to 5.9 min.", "HSE06 single point with band energies, 2 runs (8 atoms, 5×5×5 k-mesh): 48 s (bands at 3 k-points) and 54 s (bands at 4 k-points) on 16 vCPUs (AMD EPYC).", "HSE06 single point, 3 runs: from 34 s (8 atoms, 5×5×5 k-mesh) to 10 min (24 atoms, 9 k-points, cell with vacuum) on 16 vCPUs (AMD EPYC), summing to 20 min.", "r²SCAN single point with band energies, 2 runs (8 atoms, bands at 1 k-point): 12 s (128 k-points) and 21 s (5×5×5 k-mesh) on 4 vCPUs (AMD EPYC).", "Together these used 18 vCPU-hours.", "These runs were for 5 cuts of its faces together."]}}